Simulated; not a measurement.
{"formula": "CoSbSe3", "space_group": "Pnma", "property": "Bader charges", "method": {"name": "r²SCAN+rVV10, with Bader's analysis of the density", "program": "our DFT code", "known_error": "In our tests on over 100 crystals, our DFT code's and VASP's mean charges of an element differed by 0.01 e in the median, and by about 0.3 e at most, in perchlorates, where our DFT code's match a calculation with all the electrons."}, "notes": ["Sites are numbered by element in the order of the structure's list, and are given only where an element's atoms differ by 0.05 e or more.", "A Bader charge is not an oxidation state: in a salt it's usually smaller, and in an alloy it also counts how the atoms share the space.", "Our own script averages the atoms' charges, and gives any maximum of the density on a bond between two like atoms of a non-metal or metalloid to those atoms.", "The values leave out spin–orbit coupling."], "caution": "The crystal's structure or ground state is in some doubt; see the notes after the results.", "structure": {"cell": {"a": 8.861, "b": 3.696, "c": 13.015}, "sites": [["Co", "4c", 0.1591, 0.25, 0.0458], ["Sb", "4c", 0.0137, 0.25, 0.6642], ["Se", "4c", 0.1811, 0.25, 0.489], ["Se", "4c", 0.2828, 0.25, 0.2089], ["Se", "4c", 0.4979, 0.25, 0.5988]], "relaxed_in": "r²SCAN+rVV10", "starting_structure": "a calculated one from the Alexandria database"}, "values": {"mean_charges_e": {"Co": 0.6, "Sb": 0.95, "Se": -0.52}, "charges_of_unlike_sites_e": {"Se1": -0.57, "Se2": -0.55, "Se3": -0.43}, "mean_basin_volumes_Å3": {"Co": 10.6, "Sb": 22.8, "Se": 24.4}}, "ground_state": {"method": "r²SCAN+rVV10", "program": "our DFT code", "energy_above_hull_meV_per_atom": 24, "magnetic_order": "none"}, "notes_on_the_results": {"notes": ["The remaining notes are on the crystal's structure and ground state.", "In r²SCAN+rVV10, a gap as narrow as this crystal's is often half the real one, or less."]}, "run_times": {"this_property": ["Our DFT code, r²SCAN+rVV10 single point with Bader charges (20 atoms, 84 k-points): 15 s on 16 vCPUs (AMD EPYC)."]}}